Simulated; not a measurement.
{"formula": "Ba2VSi2O8", "space_group": "P4bm", "property": "refractive index and optical absorption", "method": {"name": "r²SCAN+U by independent particles, moved to HSE06's gap, without excitons, local fields, phonons or spin–orbit coupling", "program": "dft", "known_error": "We have no test on magnets, and in our tests on 54 other crystals with direct gaps over 1.2 eV, it missed the refractive index measured below the gap by 3% on average."}, "notes": ["In a magnet one shift for all transitions is crude, and those within an ion's own shell, which colour many such crystals, are missing.", "The onsets share the error of HSE06's gap. In our tests on seven magnetic oxides of Ti or V, HSE06's gap was 0.9 to 2.2 eV wider than the measured one.", "The remaining notes are on the crystal's structure and ground state.", "r²SCAN+U can choose the wrong magnetic order, or give one to a crystal that really has none.", "A U can give moments to a compound with one d electron that really has none, as it does the metal SrVO₃, and VO₂, whose ions really pair."], "caution": "Some of these results are doubtful; see the notes after them.", "structure": {"cell": {"a": 8.506, "c": 5.229}, "sites": [["Ba", "4c", 0.1717, 0.6717, 0], ["V", "2a", 0, 0, 0.4609], ["Si", "4c", 0.3704, 0.8704, 0.4777], ["O", "2a", 0, 0, 0.7721], ["O", "2b", 0.5, 0, 0.3657], ["O", "4c", 0.3714, 0.8714, 0.7825], ["O", "8d", 0.0775, 0.2055, 0.3454]], "relaxed_in": "r²SCAN+U (U = 1 eV on V)", "starting_structure": "a measured one from the Crystallography Open Database"}, "values": {"refractive_index_at_long_wavelengths": 1.74, "electronic_permittivity": 3.01, "refractive_index_at_589_nm": 1.76, "refractive_index_at_589_nm_by_polarisation": {"across c": 1.73, "along c": 1.8}, "birefringence_at_long_wavelengths": 0.071, "birefringence_at_589_nm": 0.075, "abbe_number": 55, "onset_of_direct_absorption_at_1_per_μm_eV": 5.39, "onset_above_band_gap_eV": 1.26, "onset_of_direct_absorption_at_10_per_μm_eV": 7.02, "direct_absorption_at_589_nm_per_μm": 0, "efficiency_of_an_ideal_solar_cell_0.5_μm_thick_by_direct_absorption_percent": 0.0}, "ground_state": {"method": "r²SCAN+U", "program": "dft", "energy_above_hull_meV_per_atom": 0, "magnetic_order": "antiferromagnetic", "kind_of_order_is_decided_in_this_method": false}, "notes_on_the_results": {"notes": ["Every transition is moved up by 1.72 eV, which makes the least direct gap 4.14 eV, as in HSE06. That is also its band gap, to within 0.02 eV.", "The transition across r²SCAN+U's least direct gap, at A, is forbidden or nearly so: its Kane energy 2|p|²/m is under 0.01 eV. No transition at that point up to 3.0 eV higher has a mean Kane energy of 1 eV.", "Direct absorption that is under 1 per μm, but can still matter in a thick piece, begins at the least direct gap of 4.14 eV.", "Some polarisation reaches 1 per μm at 5.38 eV, but from 5.46 to 5.85 eV none does, and only at 6.16 eV do they all. By axis, it is first reached at 5.38 eV across c and 6.16 eV along c. In between, the strongest absorption falls back to 0.02 per μm, at 5.52 eV.", "Up to 11 eV, the mean ε₂, smoothed, has peaks of 1.9 at 7.2 eV, 2.6 at 8.1 eV, 3.2 at 9.0 eV and 3.8 at 10.4 eV.", "A weaker band lies below the main absorption, and the onset at 1 per μm may be either's.", "The remaining notes are on the crystal's structure and ground state.", "The magnetic order is undecided, since the lowest states are too close to rank with confidence.", "The gap depends on the order: in r²SCAN+U and on the same k-points, another state, with a net moment of 1.0 μB per formula unit, has a gap that is 0.10 eV narrower."]}, "run_times": {"this_property": ["HSE06 single point with band energies (26 atoms, 36 k-points, bands at 5 k-points, spin-polarised): 7.4 min on 16 vCPUs (AMD EPYC).", "r²SCAN+U single point with independent-particle optics, 2 runs (26 atoms, 90 k-points, spin-polarised): 47 s (1 k-point for the optics, 68 empty bands) and 15 min (110 empty bands) on 16 vCPUs (AMD EPYC).", "Together these used 6.3 vCPU-hours."]}}